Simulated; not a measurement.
{"formula": "KLi2AsS4", "space_group": "I-42m", "property": "refractive index and optical absorption", "method": {"name": "r²SCAN by independent particles, moved to HSE06's gap, without excitons, local fields, phonons or spin–orbit coupling", "program": "dft", "known_error": "In our tests on 54 crystals with direct gaps over 1.2 eV, it missed the refractive index measured below the gap by 3% on average, while Abbe numbers were about a quarter too high, and absorption near the edge was often only half the measured."}, "notes": ["The onsets share the error of HSE06's gap. In our tests on 150 semiconductors to which it gave 1 to 4 eV, HSE06 missed the measured gap by 0.3 eV on average, and was up to about 1 eV too narrow in ionic ones.", "Coordinates of k are in the reciprocal axes of the conventional cell.", "The remaining notes are on the crystal's structure and ground state.", "The gap in r²SCAN is typically 20 to 30% too narrow, by our tests."], "structure": {"cell": {"a": 6.59, "c": 8.262}, "sites": [["K", "2a", 0, 0, 0], ["Li", "4d", 0, 0.5, 0.25], ["As", "2b", 0, 0, 0.5], ["S", "8i", 0.1909, 0.1909, 0.3487]], "relaxed_in": "r²SCAN", "starting_structure": "a calculated one from the Alexandria database"}, "values": {"refractive_index_at_long_wavelengths": 2.07, "electronic_permittivity": 4.29, "refractive_index_at_589_nm": 2.15, "refractive_index_at_589_nm_by_polarisation": {"across c": 2.16, "along c": 2.12}, "birefringence_at_long_wavelengths": 0.032, "birefringence_at_589_nm": 0.037, "abbe_number": 18, "onset_of_direct_absorption_at_1_per_μm_eV": 3.72, "onset_above_band_gap_eV": 0.76, "onset_of_direct_absorption_at_10_per_μm_eV": 4.28, "direct_absorption_at_589_nm_per_μm": 0, "efficiency_of_an_ideal_solar_cell_0.5_μm_thick_by_direct_absorption_percent": 0.9}, "ground_state": {"method": "r²SCAN", "program": "dft", "energy_above_hull_meV_per_atom": 0, "magnetic_order": "none"}, "notes_on_the_results": {"notes": ["Every transition is moved up by 0.76 eV, which makes the least direct gap 2.96 eV, as in HSE06. That is also its band gap.", "The transition across r²SCAN's least direct gap, at the zone-boundary point k = (0, 0, 1), is forbidden or nearly so: its Kane energy 2|p|²/m is under 0.01 eV. The first transition at that point whose mean Kane energy is 1 eV or more lies 2.30 eV higher.", "Direct absorption that is under 1 per μm, but can still matter in a thick piece, begins at the least direct gap of 2.96 eV.", "Up to 10 eV, the mean ε₂, smoothed by 0.1 eV, has peaks of 4.3 at 4.7 eV, 7.0 at 6.7 eV, 7.3 at 7.5 eV and 6.3 at 9.1 eV.", "Sunlight (AM1.5G) offers 2.1 mA/cm² above the band gap of 2.96 eV, of which a film 500 nm thick on a mirror, with no reflection at its front, absorbs 0.4. With only the radiative loss of a perfect absorber with that gap, a film's efficiency would be 0.9%."]}, "run_times": {"this_property": ["HSE06 single point with band energies (8 atoms, 75 k-points, bands at 6 k-points): 12 s on 16 vCPUs (AMD EPYC).", "r²SCAN single point with independent-particle optics (8 atoms, 5×5×5 k-mesh, 62 bands, k·p interpolation between the k-points): 14 s on 4 vCPUs (AMD EPYC).", "r²SCAN single point with independent-particle optics (8 atoms, 5×5×5 k-mesh, 1 k-point for the optics, 14 empty bands): 5 s on 4 vCPUs (AMD EPYC).", "Together these used 4.5 vCPU-minutes."]}}